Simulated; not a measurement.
{"material": "amorphous SiO₂/largely crystalline HfO₂ with an oxide layer of 75% Ba and 25% Lu", "family": "dipole layers between amorphous silica and largely crystalline hafnia", "design": {"dopant": "Ba", "codopant": "Lu", "share": 25}, "added_cations_1e14_per_cm2": {"Ba": 5.44, "Lu": 1.81}, "method": "Learned potentials made this structure. NEP89 quenched the two films, and PET-MAD relaxed them, and then, with every mass set to 25 u, melted the middle of the stack at 5000 K, held it at 3200 K for 4.5 ps, cooled it to 1400 K in 9 ps and then to 100 K, and relaxed it. r²SCAN at 500 eV (PAW, Γ point, dipole correction) then relaxed it for up to 12 steps, towards 0.12 eV/Å. Atoms tagged 0 stayed where the potentials put them, and those tagged 2 moved as one body. The undoped stacks' and crystalline oxides' values were calculated beforehand in the DFT code, with the same PAW files. A threshold shift is the vacuum step of a blank, which is the same stack with a layer of HfO₂, less this stack's.", "check_against_measurements": "This method missed its check: for six elements, differences between mean shifts were 0.32 V off, where 0.25 was allowed and predicting no change gives 0.44. That supports a large change's direction, and not its size. The other quantities are unchecked. No measured shift was compared for Ba. No measured shift was compared for Lu.", "limits": "There is no silicon channel, gate metal or fixed charge, and the layer was put at the interface by hand. The potentials have no explicit long-range electrostatics. PET-MAD's energies favour large dipoles more than r²SCAN's do, so it probably exaggerates differences between layers. The slab's free faces can set its gap. The melt's height is fixed by an assumed volume for each oxide, which the added thickness mostly repeats.", "note": "This is one small glass. Its step scatters from glass to glass by 0.6 to 1.2 V, depending on the layer, so only the mean of many is a prediction. A state's shares are as the DFT code divides it among the atoms, and another division would give other shares.", "zero_of_the_shifts": "The blank only adds HfO₂ to HfO₂, which should shift nothing, yet its vacuum step lies 0.26 ± 0.05 V from that of the stack with no layer, for an unknown cause. So the zero of these shifts is unsure by about that much, and those from the blank were mostly more negative than the measured ones.", "threshold_shift_of_all_cells_V": {"mean": -1.091, "standard_error": 0.083, "cells": 128, "mean_from_the_stack_with_no_layer": -0.827}, "r2SCAN": {"vacuum_step_hafnia_less_silica_eV": -0.646, "slab_gap_eV": 3.589, "highest_filled_state_shares": {"O": 0.94, "Si": 0.06, "Hf": 0.0, "Ba": 0.0, "Lu": 0.0}, "lowest_empty_state_shares": {"O": 0.42, "Si": 0.01, "Hf": 0.56, "Ba": 0.01, "Lu": 0.0}, "threshold_shift_V": -0.999, "largest_force_left_eV_per_angstrom": 0.073, "dopants": {"Ba": {"effective_coordination_number": 5.38, "oxygen_bond_angstrom": 2.707, "share_of_its_oxygens_on_Si": 0.38, "share_of_its_oxygens_on_Hf": 0.67}, "Lu": {"effective_coordination_number": 5.75, "oxygen_bond_angstrom": 2.254, "share_of_its_oxygens_on_Si": 0.3, "share_of_its_oxygens_on_Hf": 0.7}}, "Si_O_Si_bridges": 43, "oxygens_on_one_Si": 9, "O_O_bonds": 0}, "structure_from_the_learned_potentials": {"cell_angstrom": [10.5, 10.5, 29.0], "elements": "O Si Si O O Si Si O O Si O O Si O O O O O Si O O O O O O O O O Si O O Si O O O Si Si O O O Si O O O Si O O Si O O Si Si Si O Si O O O O Si O O Si Si Si O Si Si O O O O O O Hf O Hf Hf O O O O Hf Hf O Hf O O O O O O Hf Hf O O Hf Hf O O Hf O O Hf Hf O O O O Hf Hf O O Hf O O Hf O O O O O Hf O O Hf O Hf O Hf O O O O Hf O O O Hf O O O O Hf Ba Ba O Ba O O Ba O O Lu O O Ba O Ba O Lu", "tags": "01110100000101101000111101010101000000001111011110100011100101011101100111221122212122111222121122112212222111121121112212121211122222121122112111111111111111111", "positions_angstrom": [[0.079, 10.281, 7.389], [7.72, 1.276, 12.834], [9.85, 3.393, 13.166], [1.347, 3.938, 9.612], [1.404, 2.57, 7.185], [7.466, 2.502, 8.607], [5.028, 10.358, 6.753], [2.867, 2.865, 5.075], [10.083, 4.404, 7.408], [9.795, 4.608, 5.797], [2.537, 8.238, 8.157], [8.171, 3.621, 9.42], [1.362, 2.436, 5.563], [9.622, 8.692, 12.087], [4.577, 1.322, 10.643], [9.0, 10.304, 5.23], [7.125, 7.931, 12.172], [5.268, 10.115, 8.332], [1.043, 3.939, 7.985], [8.203, 4.44, 5.446], [8.722, 9.34, 9.166], [6.234, 1.876, 12.691], [10.255, 2.919, 11.635], [0.772, 8.891, 9.974], [4.459, 1.349, 6.45], [0.463, 0.424, 11.565], [0.972, 0.906, 5.173], [5.665, 9.462, 10.727], [0.024, 10.211, 5.751], [9.176, 4.843, 13.039], [4.045, 9.175, 6.22], [4.854, 2.376, 11.899], [6.815, 3.069, 7.229], [0.403, 8.743, 5.23], [2.076, 5.134, 7.59], [9.358, 0.05, 8.441], [3.682, 5.298, 7.812], [0.218, 3.483, 5.036], [10.279, 6.094, 5.347], [7.656, 1.917, 5.11], [5.533, 8.261, 11.84], [1.73, 8.845, 12.514], [8.714, 2.244, 13.74], [2.843, 5.247, 11.695], [0.621, 7.326, 5.97], [3.716, 5.335, 9.409], [5.17, 3.94, 11.385], [5.54, 0.285, 9.804], [7.721, 10.252, 13.44], [2.228, 7.192, 5.76], [0.551, 9.306, 11.543], [4.264, 2.882, 5.921], [7.805, 0.562, 5.975], [8.265, 0.832, 7.52], [9.924, 1.485, 10.938], [6.692, 1.391, 9.429], [8.417, 1.118, 11.406], [6.435, 10.212, 5.971], [4.238, 3.925, 7.178], [4.556, 5.361, 11.974], [4.31, 6.599, 7.058], [1.25, 6.464, 9.855], [3.308, 7.849, 6.768], [2.266, 5.218, 10.171], [1.148, 7.799, 8.862], [9.91, 1.368, 9.325], [7.058, 3.302, 5.658], [8.282, 8.732, 13.011], [5.069, 6.773, 11.247], [5.545, 3.432, 5.041], [0.199, 7.421, 7.555], [8.456, 7.98, 14.395], [9.37, 8.91, 18.453], [1.749, 3.6, 19.59], [4.203, 3.741, 22.438], [0.321, 3.744, 23.912], [5.488, 8.96, 19.738], [2.971, 7.159, 18.565], [5.618, 5.496, 21.955], [3.089, 5.491, 22.15], [2.763, 0.24, 23.96], [7.591, 7.278, 16.864], [6.867, 1.99, 23.538], [0.601, 5.41, 19.772], [8.34, 5.491, 22.15], [6.868, 8.989, 23.538], [1.789, 5.603, 17.948], [1.56, 0.231, 19.715], [1.544, 8.56, 18.071], [8.012, 7.239, 23.962], [5.572, 3.744, 23.91], [5.616, 1.994, 21.953], [2.934, 3.83, 17.667], [1.618, 8.988, 23.54], [6.671, 10.1, 18.588], [9.714, 3.741, 20.284], [1.618, 5.49, 23.54], [4.204, 7.241, 22.439], [8.823, 0.327, 16.514], [9.689, 5.503, 18.315], [1.617, 1.99, 23.538], [0.322, 0.244, 23.911], [7.333, 2.145, 19.028], [9.455, 3.741, 22.438], [9.454, 7.242, 22.438], [0.321, 7.245, 23.914], [0.367, 1.994, 21.954], [9.893, 1.974, 18.287], [9.569, 0.26, 20.304], [8.332, 7.025, 18.62], [5.549, 5.597, 19.811], [3.09, 8.99, 22.15], [4.301, 5.511, 18.269], [8.612, 3.705, 18.415], [8.013, 0.239, 23.961], [3.395, 3.983, 15.769], [8.517, 0.337, 18.495], [4.788, 3.774, 20.368], [2.762, 7.238, 23.963], [3.089, 1.992, 22.149], [9.699, 7.179, 20.321], [8.339, 8.991, 22.15], [2.924, 9.571, 14.059], [2.764, 3.74, 23.964], [1.631, 2.422, 16.878], [9.453, 0.242, 22.437], [1.702, 7.134, 20.134], [5.453, 1.995, 19.716], [4.567, 0.249, 20.279], [4.203, 0.241, 22.437], [5.571, 0.245, 23.911], [0.369, 5.495, 21.956], [8.34, 1.992, 22.148], [5.571, 7.244, 23.913], [0.486, 8.909, 19.788], [0.368, 8.994, 21.954], [4.026, 0.432, 15.072], [4.426, 8.561, 18.1], [6.868, 5.49, 23.54], [5.618, 8.994, 21.955], [4.296, 7.235, 20.306], [6.791, 7.392, 19.843], [8.014, 3.74, 23.962], [0.626, 1.948, 19.902], [8.741, 5.748, 10.603], [2.976, 0.135, 17.482], [4.678, 8.758, 13.109], [6.394, 9.387, 15.826], [8.708, 3.572, 16.462], [7.174, 5.056, 18.811], [2.411, 5.801, 14.386], [1.355, 0.335, 14.861], [4.278, 2.347, 18.191], [2.679, 2.186, 14.737], [3.592, 2.375, 12.857], [4.815, 5.502, 13.532], [7.324, 5.472, 14.973], [2.591, 8.184, 15.318], [10.442, 8.732, 15.919], [0.568, 3.233, 14.232], [10.138, 2.026, 15.978]]}, "structure_after_r2SCAN": {"cell_angstrom": [10.5, 10.5, 29.0], "elements": "O Si Si O O Si Si O O Si O O Si O O O O O Si O O O O O O O O O Si O O Si O O O Si Si O O O Si O O O Si O O Si O O Si Si Si O Si O O O O Si O O Si Si Si O Si Si O O O O O O Hf O Hf Hf O O O O Hf Hf O Hf O O O O O O Hf Hf O O Hf Hf O O Hf O O Hf Hf O O O O Hf Hf O O Hf O O Hf O O O O O Hf O O Hf O Hf O Hf O O O O Hf O O O Hf O O O O Hf Ba Ba O Ba O O Ba O O Lu O O Ba O Ba O Lu", "tags": "01110100000101101000111101010101000000001111011110100011100101011101100111221122212122111222121122112212222111121121112212121211122222121122112111111111111111111", "positions_angstrom": [[0.079, 10.281, 7.389], [7.645, 1.103, 12.77], [9.79, 3.18, 13.206], [1.32, 3.931, 9.609], [1.404, 2.57, 7.185], [7.443, 2.445, 8.594], [5.028, 10.358, 6.753], [2.867, 2.865, 5.075], [10.083, 4.404, 7.408], [9.795, 4.608, 5.797], [2.537, 8.238, 8.157], [8.194, 3.526, 9.413], [1.362, 2.436, 5.563], [9.571, 8.538, 12.037], [4.514, 1.26, 10.647], [9.0, 10.304, 5.23], [7.078, 7.793, 11.993], [5.268, 10.115, 8.332], [1.043, 3.939, 7.985], [8.203, 4.44, 5.446], [8.672, 9.371, 9.157], [6.187, 1.776, 12.661], [10.201, 2.817, 11.648], [0.708, 8.888, 9.918], [4.459, 1.349, 6.45], [0.383, 0.313, 11.613], [0.972, 0.906, 5.173], [5.59, 9.398, 10.705], [0.024, 10.211, 5.751], [9.113, 4.631, 13.145], [4.045, 9.175, 6.22], [4.795, 2.304, 11.902], [6.815, 3.069, 7.229], [0.403, 8.743, 5.23], [2.076, 5.134, 7.59], [9.358, 0.05, 8.441], [3.682, 5.298, 7.812], [0.218, 3.483, 5.036], [10.279, 6.094, 5.347], [7.656, 1.917, 5.11], [5.476, 8.152, 11.772], [1.679, 8.647, 12.395], [8.669, 2.0, 13.711], [2.798, 5.166, 11.693], [0.621, 7.326, 5.97], [3.707, 5.304, 9.407], [5.126, 3.864, 11.386], [5.495, 0.248, 9.812], [7.612, 10.065, 13.322], [2.228, 7.192, 5.76], [0.481, 9.2, 11.504], [4.264, 2.882, 5.921], [7.805, 0.562, 5.975], [8.265, 0.832, 7.52], [9.883, 1.388, 10.941], [6.626, 1.376, 9.424], [8.358, 1.02, 11.341], [6.435, 10.212, 5.971], [4.238, 3.925, 7.178], [4.5, 5.282, 11.973], [4.31, 6.599, 7.058], [1.272, 6.465, 9.854], [3.308, 7.849, 6.768], [2.254, 5.196, 10.163], [1.144, 7.785, 8.853], [9.951, 1.327, 9.332], [7.058, 3.302, 5.658], [8.192, 8.556, 12.908], [4.981, 6.676, 11.208], [5.545, 3.432, 5.041], [0.199, 7.421, 7.555], [8.3, 7.741, 14.26], [9.217, 8.479, 18.353], [1.591, 3.171, 19.509], [4.042, 3.289, 22.322], [0.16, 3.292, 23.796], [5.33, 8.518, 19.62], [2.813, 6.73, 18.475], [5.457, 5.044, 21.839], [2.927, 5.039, 22.034], [2.601, -0.212, 23.844], [7.5, 6.9, 16.739], [6.705, 1.538, 23.422], [0.437, 4.98, 19.662], [8.179, 5.04, 22.034], [6.706, 8.538, 23.422], [1.64, 5.174, 17.846], [1.384, -0.2, 19.607], [1.386, 8.125, 17.976], [7.851, 6.788, 23.846], [5.41, 3.292, 23.794], [5.454, 1.542, 21.836], [2.817, 3.404, 17.624], [1.456, 8.537, 23.423], [6.517, 9.667, 18.487], [9.548, 3.298, 20.165], [1.456, 5.038, 23.424], [4.043, 6.789, 22.323], [8.7, -0.101, 16.406], [9.541, 5.07, 18.194], [1.456, 1.538, 23.422], [0.16, -0.208, 23.795], [7.177, 1.709, 18.898], [9.293, 3.289, 22.322], [9.292, 6.791, 22.322], [0.159, 6.794, 23.798], [0.205, 1.543, 21.838], [9.744, 1.543, 18.167], [9.398, -0.169, 20.188], [8.179, 6.585, 18.512], [5.403, 5.156, 19.702], [2.928, 8.538, 22.034], [4.156, 5.09, 18.168], [8.45, 3.27, 18.299], [7.851, -0.212, 23.844], [3.311, 3.608, 15.737], [8.364, -0.091, 18.378], [4.636, 3.326, 20.243], [2.601, 6.786, 23.846], [2.928, 1.541, 22.033], [9.532, 6.728, 20.204], [8.178, 8.54, 22.034], [2.802, 9.255, 14.004], [2.602, 3.288, 23.847], [1.526, 2.016, 16.817], [9.292, -0.21, 22.321], [1.541, 6.701, 20.038], [5.308, 1.54, 19.613], [4.401, -0.2, 20.158], [4.041, -0.21, 22.321], [5.409, -0.207, 23.795], [0.207, 5.044, 21.839], [8.178, 1.54, 22.032], [5.409, 6.792, 23.797], [0.322, 8.478, 19.68], [0.206, 8.542, 21.838], [3.899, 0.119, 15.003], [4.272, 8.122, 17.984], [6.706, 5.038, 23.423], [5.456, 8.542, 21.839], [4.136, 6.793, 20.191], [6.627, 6.95, 19.717], [7.852, 3.288, 23.846], [0.461, 1.523, 19.795], [8.734, 5.566, 10.716], [2.83, -0.292, 17.41], [4.649, 8.602, 13.073], [6.238, 9.019, 15.703], [8.574, 3.148, 16.358], [7.019, 4.637, 18.671], [2.311, 5.421, 14.412], [1.22, -0.008, 14.783], [4.144, 1.893, 18.093], [2.595, 1.85, 14.693], [3.542, 2.324, 12.865], [4.764, 5.414, 13.529], [7.152, 5.083, 14.962], [2.477, 7.842, 15.228], [10.274, 8.313, 15.831], [0.513, 2.958, 14.241], [10.043, 1.607, 15.901]]}, "run_times": ["melt and quench of 2 cells with the learned potential PET-MAD, 64 runs (161 atoms): 1,954 to 5,116 s each on 4 vCPUs (AMD EPYC, Intel Xeon).", "r²SCAN relaxation, 128 runs (161 atoms): 110 to 1,022 s each on 16 vCPUs (AMD EPYC, Intel Xeon).", "HSE06 single point, 4 runs (161 atoms): 421 to 685 s each on 16 vCPUs (AMD EPYC, Intel Xeon)."]}